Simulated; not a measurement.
{"formula": "Ca2CuAu4Ge3", "space_group": "P-4m2", "property": "optical response and colour of a metal", "method": {"name": "r²SCAN", "program": "dft", "known_error": "In our tests on 21 metals, its reflectance near 633 nm missed the measured one by 4 percentage points in the median, but by 19 to 28 in copper, TiN and AuAl₂, and in an earlier test by 38 in VN."}, "notes": ["The spectrum is that of independent particles, without local fields or spin–orbit coupling. The free electrons' damping isn't calculated, but taken as 0.1 eV. The transitions between bands are smeared by 0.1 eV, and their lifetimes, which would smooth peaks and dips, are left out.", "A reflectance is a flat surface's at normal incidence, and the colour is that of its mirror reflection in daylight. They and ε are means over polarisations. The film is free-standing and has that mean ε, and the sunlight is AM1.5G. The sphere is far smaller than the wavelength, and a value for a range is a mean over photon energy.", "r²SCAN puts the filled d bands of Au too high, so any transitions from them begin too low, in a true metal by some tenths of an eV.", "The lowest plasmon is taken as the first energy at which ε₁ rises through zero with an ε₂ under 2, or under 5 if that zero is sharp. The strongest peak of energy loss can lie far higher. Over 8 eV ε₁ often grazes zero, so the plasmon can be many eV wide, and another zero could have counted. Its energy hasn't been tested against measurement."], "structure": {"cell": {"a": 4.386, "c": 10.418}, "sites": [["Ca", "2g", 0, 0.5, 0.2488], ["Cu", "1a", 0, 0, 0], ["Au", "1c", 0.5, 0.5, 0.5], ["Au", "1d", 0, 0, 0.5], ["Au", "2g", 0, 0.5, 0.8742], ["Ge", "1b", 0.5, 0.5, 0], ["Ge", "2g", 0, 0.5, 0.6366]], "relaxed_in": "r²SCAN", "starting_structure": "a calculated one from the Alexandria database"}, "values": {"unscreened_plasma_energy_of_free_electrons_eV": 4.85, "least_unscreened_plasma_energy_over_polarisations_eV": 4.16, "polarisation_of_plasmon_and_onset": "across c", "lowest_plasmon_eV": 12.82, "interband_onset_eV": null, "reflectance_percent": {"450 nm": 55, "550 nm": 54, "633 nm": 55, "650 nm": 56}, "permittivity_at_633_nm": {"ε1": -4.4, "ε2": 15}, "interband_ε2": {"0.5 eV": 74, "0.75 eV": 33, "1 eV": 21, "1.25 eV": 16, "1.5 eV": 16, "2 eV": 14, "3 eV": 9.9, "5 eV": 6.5}, "plasmonic_quality_−ε1/ε2_at_633_nm": 0.3, "colour_CIELAB": {"L*": 79, "a*": 0, "b*": 0, "C*": 1}, "sunlight_absorbed_by_an_opaque_piece_percent": 39, "daylight_through_a_10_nm_film_percent": 29, "width_of_hyperbolic_range_eV": 0.0, "absorption_of_a_small_sphere_in_water_um2_per_um3": {"400 to 700 nm": 20, "700 to 1350 nm": 7.2}, "mean_interband_ε2_from_800_to_2500_nm": 28}, "ground_state": {"method": "r²SCAN", "program": "dft", "energy_above_hull_meV_per_atom": 54, "magnetic_order": "none"}, "notes_on_the_results": {"notes": ["The free electrons' plasma energy is 4.85 eV (5.2 across c and 4.2 along c). The plasmon is given for light polarised across c, where the crystal conducts best. That polarisation's ε₁ first rises through zero at 1.46 eV, but with an ε₂ of 13 that is too damped to count as a plasmon. The lowest zero that is sharp, or has little loss, is the plasmon at 12.82 eV.", "For light polarised across c, the ε₂ of the transitions between bands is already over 1 at 0.3 eV, the lowest energy that is looked at, so no onset is given. A clear window, in which it stays under 1 just above the plasmon, is looked for only where the plasmon lies under 5 eV.", "At 633 nm, by axis, ε is 1.0 + 14i across c and −15 + 16i along c. Depending on the polarisation, it reflects 47% across c and 72% along c, a contrast of 25 points.", "The absorption of a small sphere of it in water has no strong, clear peak between 0.5 and 5 eV, but rises to 66 μm² per μm³ by 5 eV. The sphere's plasmon needs ε₁ near −3.5 and a small ε₂.", "From 1.47 eV to 2.52 eV, ε₁ is negative for one polarisation and positive for another, and that is the widest of several such stretches. But to count as hyperbolic it has to be larger in size than ε₂ in both, and no such range is 0.05 eV wide. Within that stretch it comes nearest at 2.16 eV, where ε is 3.8 + 16i across c and −9.7 + 12i along c."]}, "run_times": {"this_property": ["r²SCAN single point with independent-particle optics (10 atoms, 294 k-points, 147-point k-mesh for the optics, 149 bands, k·p interpolation between the k-points): 88 s on 4 vCPUs (AMD EPYC)."]}}